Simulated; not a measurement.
{"formula": "CoZr2S4", "space_group": "Cm", "property": "refractive index and optical absorption", "method": {"name": "r²SCAN by independent particles, moved to HSE06's gap, without excitons, local fields, phonons or spin–orbit coupling", "program": "dft", "known_error": "We have no test on magnets, and in our tests on 54 other crystals with direct gaps over 1.2 eV, it missed the refractive index measured below the gap by 3% on average."}, "notes": ["HSE06 can open a false gap in a magnetic chalcogenide, pnictide or intermetallic compound of V, Cr, Fe, Co or Ni that is really a metal, or make a real gap far too wide: in one of our tests three times the measured one.", "The onsets share the error of HSE06's gap. In our tests on 44 magnetic insulators of 3d metals, HSE06 missed the measured gap, mostly an edge of absorption, by 0.7 eV on average, and was usually too wide.", "The remaining notes are on the crystal's structure and ground state.", "r²SCAN's large moments can open a gap in a chalcogenide or pnictide of Fe, Co or Ni that is really a metal, as FeSe is, though a real gap may also be over twice as wide.", "r²SCAN can choose the wrong magnetic order, or give one to a crystal that really has none.", "r²SCAN puts the magnetic metals Cr, Fe and Co too low in energy beside many of their compounds, so this crystal's energy above the hull may be too high."], "caution": "Some of these results are doubtful; see the notes after them.", "structure": {"cell": {"a": 13.263, "b": 3.669, "c": 6.32, "beta": 117.77}, "sites": [["Co", "2a", 0, 0, 0], ["Zr", "2a", 0.1778, 0, 0.4995], ["Zr", "2a", 0.6751, 0, 0.0109], ["S", "2a", 0.0517, 0, 0.7096], ["S", "2a", 0.3036, 0, 0.2956], ["S", "2a", 0.5441, 0, 0.2108], ["S", "2a", 0.8033, 0, 0.7916]], "relaxed_in": "r²SCAN", "starting_structure": "a calculated one from the Materials Project"}, "values": {"refractive_index_at_long_wavelengths": 3.88, "electronic_permittivity": 15.0, "refractive_index_at_589_nm": 3.93, "refractive_index_at_589_nm_by_polarisation": {"at 58° from c": 3.71, "at 17° from b": 3.86, "at 28° from a": 4.2}, "birefringence_at_long_wavelengths": 0.414, "birefringence_at_589_nm": 0.484, "abbe_number": null, "onset_of_direct_absorption_at_1_per_μm_eV": 1.05, "onset_above_band_gap_eV": 0.81, "onset_of_direct_absorption_at_10_per_μm_eV": 1.16, "direct_absorption_at_589_nm_per_μm": 34, "efficiency_of_an_ideal_solar_cell_0.5_μm_thick_by_direct_absorption_percent": 1.6}, "ground_state": {"method": "r²SCAN", "program": "dft", "energy_above_hull_meV_per_atom": 43, "magnetic_order": "ferromagnetic", "kind_of_order_is_decided_in_this_method": false}, "notes_on_the_results": {"notes": ["Every transition is moved up by 0.62 eV, which makes the least direct gap 0.99 eV, as in HSE06. The band gap in HSE06 is 0.24 eV, and without a phonon or the flip of a spin nothing is absorbed between the two.", "The transition across r²SCAN's least direct gap is weak: its Kane energy 2|p|²/m is 0.01 eV, as a mean over polarisations. The first transition at that point whose mean Kane energy is 1 eV or more lies 1.36 eV higher.", "The polarisations' onsets lie close together: their spread, from where one reaches 1 per μm to where all do, is 0.06 eV.", "Up to 8 eV, the mean ε₂, smoothed by 0.1 eV, has peaks of 13 at 1.4 eV, 13 at 2.3 eV, 8.9 at 4.4 eV and 7.8 at 7.1 eV.", "Light of 589 nm lies above the direct gap, so the index there is the real part of a complex one, which we haven't tested and which can change fast with the wavelength. The mean index doesn't rise from 656 nm to 486, where it is 3.86 and 3.13, so it has no Abbe number.", "Sunlight (AM1.5G) offers 69.0 mA/cm² above the band gap of 0.24 eV, of which a film 500 nm thick on a mirror, with no reflection at its front, absorbs 45.9 by direct transitions. With only the radiative loss of a perfect absorber with that gap, a film's efficiency would be 1.6%. That is as uncertain as the absorption near the edge.", "The shift exceeds the gap that it corrects, so the strength of the absorption near the edge is uncertain. Where that absorption is strong, the index is uncertain too, even at long wavelengths. In a magnet one shift for all transitions is crude, and those within an ion's own shell, which colour many such crystals, are missing. Its magnetic order, with its orbitals, has less symmetry than the given structure, and so adds to any difference between polarisations. Domains, or warmth, would average that part out.", "The remaining notes are on the crystal's structure and ground state.", "The magnetic order is undecided, since an order that lay near or below parallel spins in rougher runs has no final run on this structure.", "A distortion to a lower symmetry strains the crystal by up to 0.3% and shifts atoms by up to 0.07 Å, which is averaged out in the structure that is given."]}, "run_times": {"this_property": ["HSE06 single point with band energies, 4 runs (14 atoms, 36 k-points, spin-polarised): from 1.7 min (bands at 7 k-points) to 1.8 min (bands at 14 k-points) on 16 vCPUs (AMD EPYC), summing to 7.0 min.", "PBEsol+U single point, 4 runs (14 atoms, 12 k-points, spin-polarised): 14 to 22 s each on 4 vCPUs (AMD EPYC), summing to 75 s.", "PBEsol+U search for the lowest filling of the orbitals (14 atoms, 12 k-points, spin-polarised, light settings): 2.4 min on 4 vCPUs (AMD EPYC).", "PBEsol+U single point (14 atoms, 12 k-points, spin-polarised): 30 s on 4 vCPUs (AMD EPYC).", "r²SCAN single point with independent-particle optics (14 atoms, 180 k-points, 149 bands, k·p interpolation between the k-points, spin-polarised): 2.5 min on 16 vCPUs (AMD EPYC).", "r²SCAN single point with independent-particle optics (14 atoms, 180 k-points, 1 k-point for the optics, 48 empty bands, spin-polarised): 3.4 min on 16 vCPUs (AMD EPYC).", "Together these used 3.7 vCPU-hours."]}}